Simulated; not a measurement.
{"formula": "LuSi", "space_group": "Cmcm", "property": "relaxed structure and ground state", "method": {"name": "MS2", "program": "VASP 6.6.1", "in_general": "The crystal is relaxed with density functional theory in VASP, a plane-wave PAW code, using MS2, a meta-GGA functional, with spin. DFT starts from a learned potential's guess (PET-MAD or PET-OMat) where that lies near the starting structure, and from the starting structure too where the guess goes far. A few collinear magnetic orders are tried wherever a moment survives, and the relaxation keeps the starting symmetry unless such an order lowers it. All this is at 0 K, for perfectly ordered crystals, without zero-point energy, spin–orbit coupling, a Hubbard U or long-range dispersion forces. VASP gives the energies, forces and stresses, and our own optimiser moves the atoms and the cell, with the stress corrected for the finite cutoff. In our tests, runs on one structure settled in states up to 0.17 eV per atom apart, and volumes were up to 8% too small."}, "structure": {"cell": {"a": 4.14, "b": 10.185, "c": 3.72}, "sites": [["Lu", "4c", 0, 0.141, 0.25], ["Si", "4c", 0, 0.4217, 0.25]], "relaxed_in": "MS2", "starting_structure": "a calculated one from the Materials Project", "before_relaxation": {"space_group": "Cmcm", "cell": {"a": 4.155, "b": 10.261, "c": 3.744}, "sites": [["Lu", "4c", 0, 0.1407, 0.25], ["Si", "4c", 0, 0.4216, 0.25]]}}, "values": {"volume_Å3_per_atom": 19.61, "density_g_per_cm3": 8.6, "formation_energy_eV_per_atom": -0.747, "band_gap_eV": 0.0, "magnetic_order": "none"}, "notes_on_the_results": {"notes": ["Relaxed LuSi: space group Cmcm, 4 atoms in the primitive cell, 19.61 Å³ per atom, 8.60 g/cm³", "Neighbours: Lu has 7 Si (5 at 2.86 and 2 at 3.05 Å) and 6 Lu (2 at 3.42 and 4 at 3.56 Å). Si has 2 Si at 2.45 Å (99° apart) and 7 Lu (5 at 2.86 and 2 at 3.05 Å).", "Formation energy: −0.747 eV per atom, from hcp Lu (space group P6_3/mmc) and Si (space group Fd-3m).", "Magnetism: no moments. No lower state came from starting with parallel spins.", "Band gap (MS2): none, so it is a metal. The density of states at the Fermi level, averaged over about 0.1 eV, is 0.45 per eV per atom."]}, "run_times": {"this_calculation": ["VASP, MS2 single point, 3 runs (4 atoms, light settings): from 89 s (336 k-points) to 3.5 min (336 k-points, spin-polarised) on 4 vCPUs, summing to 7.4 min.", "The learned potential PET-OMat, finite-difference Hessian to precondition DFT's relaxation, 2 runs (4 atoms): 10 to 12 s each on 4 vCPUs (AMD EPYC).", "VASP, MS2 relaxation, 2 runs (4 atoms): 4.5 min (240 k-points, 4 steps) and 17 min (1,408 k-points, 3 steps) on 16 vCPUs (AMD EPYC).", "VASP, MS2 single point with band energies (4 atoms, 576 k-points, bands at 250 k-points): 3.7 min on 16 vCPUs (AMD EPYC).", "Together these used 7.2 vCPU-hours."]}}